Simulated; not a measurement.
{"formula": "Cu2HgI2Cl2", "space_group": "P2", "property": "refractive index and optical absorption", "method": {"name": "r²SCAN+rVV10 by independent particles, moved to HSE06's gap, without excitons, local fields, phonons or spin–orbit coupling", "program": "dft", "known_error": "In our tests on 54 crystals with direct gaps over 1.2 eV, it missed the refractive index measured below the gap by 3% on average, while Abbe numbers were about a quarter too high, and absorption near the edge was often only half the measured."}, "notes": ["The onsets share the error of HSE06's gap. In our tests on 80 compounds of Cu or Ag, HSE06 missed the measured gap by 0.35 eV on average, and was usually too narrow.", "The remaining notes are on the crystal's structure and ground state.", "r²SCAN binds monovalent Cu in halides too weakly against divalent Cu and the metal, by 0.3 to 0.5 eV for each Cu atom in our tests against measurement. So it makes the real CuCl, CuBr and CuI unstable, and halides with less Cu too stable.", "r²SCAN+rVV10 puts Cu's and Ag's filled d levels too high, so such a compound's gap is typically 1 to 2 eV too narrow, and can close."], "caution": "Some of these results are doubtful; see the notes after them.", "structure": {"cell": {"a": 5.84, "b": 5.281, "c": 6.29, "beta": 95.84}, "sites": [["Cu", "1a", 0, 0, 0], ["Cu", "1c", 0.5, 0.6031, 0], ["Hg", "1b", 0, 0.4696, 0.5], ["I", "2e", 0.2959, 0.2788, 0.2328], ["Cl", "2e", 0.2284, 0.8084, 0.7733]], "relaxed_in": "r²SCAN+rVV10", "starting_structure": "a calculated one from the Open Quantum Materials Database"}, "values": {"refractive_index_at_long_wavelengths": 2.36, "electronic_permittivity": 5.59, "refractive_index_at_589_nm": 2.66, "refractive_index_at_589_nm_by_polarisation": {"along b": 2.31, "at 39° from a": 2.33, "at 33° from c": 3.24}, "birefringence_at_long_wavelengths": 0.509, "birefringence_at_589_nm": 0.929, "abbe_number": null, "onset_of_direct_absorption_at_1_per_μm_eV": 1.54, "onset_above_band_gap_eV": 0.04, "onset_of_direct_absorption_at_10_per_μm_eV": 2.19, "direct_absorption_at_589_nm_per_μm": 8.1, "efficiency_of_an_ideal_solar_cell_0.5_μm_thick_by_direct_absorption_percent": 30.3}, "ground_state": {"method": "r²SCAN+rVV10", "program": "dft", "energy_above_hull_meV_per_atom": 41, "magnetic_order": "none"}, "notes_on_the_results": {"notes": ["Every transition is moved up by 1.00 eV, which makes the least direct gap 1.51 eV, as in HSE06. That is also its band gap, to within 0.02 eV.", "The transition across r²SCAN+rVV10's least direct gap, at Γ, is weak: its Kane energy 2|p|²/m is 0.27 eV, as a mean over polarisations. The first transition at that point whose mean Kane energy is 1 eV or more lies 3.01 eV higher.", "Some polarisation reaches 1 per μm at 1.51 eV, and at 1.69 eV all of them do, a spread of 0.18 eV. The first polarisation lies along b and the last along c, 90° apart.", "Up to 9 eV, the mean ε₂, smoothed by 0.1 eV, has peaks of 3.7 at 2.9 eV and 5.0 at 5.3 eV.", "Light of 589 nm lies above the direct gap, so the index there is the real part of a complex one, which we haven't tested and which can change fast with the wavelength. The mean index doesn't rise from 656 nm to 486, where it is 2.67 and 2.56, so it has no Abbe number.", "Sunlight (AM1.5G) offers 28.8 mA/cm² above the band gap of 1.50 eV, of which a film 500 nm thick on a mirror, with no reflection at its front, absorbs 27.3. With only the radiative loss of a perfect absorber with that gap, a film's efficiency would be 30.3%. That is as uncertain as the absorption near the edge.", "The shift exceeds the gap that it corrects, so the strength of the absorption near the edge is uncertain. If p, d or f levels of Hg and I form a band edge, spin–orbit coupling mixes them, which can brighten a weak or forbidden transition, though not one that parity forbids, and can shrink the spread between polarisations.", "Spin–orbit coupling, which is left out, narrows the least direct gap by 0.10 eV, and may move the onsets by as much."]}, "run_times": {"this_property": ["HSE06 single point with band energies (7 atoms, 80 k-points, bands at 6 k-points): 40 s on 16 vCPUs (Intel Xeon).", "r²SCAN+rVV10 single point with independent-particle optics (7 atoms, 168 k-points, 84-point k-mesh for the optics, 88 bands, k·p interpolation between the k-points): 70 s on 4 vCPUs (Intel Xeon).", "r²SCAN+rVV10 single point with independent-particle optics (7 atoms, 168 k-points, 1 k-point for the optics, 12 empty bands): 67 s on 4 vCPUs (Intel Xeon).", "Together these used 20 vCPU-minutes."]}}